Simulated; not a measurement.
{"formula": "Bi3SbSe6", "space_group": "P2_1/m", "property": "point defect", "of": {"defect": "Se vacancy", "site": ["Se", "2e", 0.0349, 0.25, 0.8861]}, "method": {"name": "DD-RSH-CAM supercell at one k-point, with the atoms held where r²SCAN+rVV10 left them after a search in PBEsol, and corrected for its size", "program": "VASP 6.6.1, with our DFT code for the band gap and the permittivities, and pydefect 0.10.1 for the correction", "known_error": "Seven anion vacancies' levels were 0.2 eV from measured ones on average."}, "notes": ["The remaining notes are on the crystal's structure and ground state.", "The ground state's band edges weren't searched for again with spin–orbit coupling, so its gap with that may be too wide. The ground state's two gaps alone don't show whether spin–orbit coupling has inverted the bands.", "Without spin–orbit coupling, the gap in r²SCAN+rVV10 of a compound of Pb, Bi or Po can be far wider than the real one, as it is in PbTe and Bi₂Te₃.", "With spin–orbit coupling a gap in r²SCAN+rVV10 is usually too narrow, unless the bands are inverted, so it needn't be nearer the real one than the gap without."], "caution": "Some of these results are doubtful; see the notes after them.", "structure": {"cell": {"a": 12.197, "b": 4.093, "c": 12.313, "beta": 107.94}, "sites": [["Bi", "2e", 0.0451, 0.25, 0.3364], ["Bi", "2e", 0.4246, 0.25, 0.8526], ["Bi", "2e", 0.6528, 0.25, 0.5692], ["Sb", "2e", 0.8157, 0.25, 0.0231], ["Se", "2e", 0.0349, 0.25, 0.8861], ["Se", "2e", 0.2344, 0.25, 0.2616], ["Se", "2e", 0.3906, 0.25, 0.0688], ["Se", "2e", 0.431, 0.25, 0.608], ["Se", "2e", 0.752, 0.25, 0.2088], ["Se", "2e", 0.8702, 0.25, 0.5069]], "relaxed_in": "r²SCAN+rVV10", "starting_structure": "a calculated one from the Alexandria database"}, "values": {"host_band_gap_eV": 1.09, "stable_charges": [2, 0], "further_charges_may_be_stable": true, "transition_levels": [{"charges": "+2/0", "above_valence_band_eV": 0.92, "below_conduction_band_eV": 0.17}]}, "ground_state": {"method": "r²SCAN+rVV10", "program": "our DFT code", "energy_above_hull_meV_per_atom": 24, "magnetic_order": "none"}, "notes_on_the_results": {"notes": ["Charges from +4 to 0 were calculated, in a supercell of 60 atoms whose images lie 12.2 Å apart. There, at one mean-value k-point, away from Γ, VASP relaxed 16 defect structures with PBEsol, and then, with r²SCAN+rVV10, the best at each charge that the defect held. A relaxation stops, often at its first step in the second functional, once it is predicted to gain under 4 meV more in the first or 8 meV in the second, and that gain is counted. One that runs out of steps may have up to 50 meV left. The size correction (after Kumagai and Oba) uses a static permittivity taken as 27 to 88 by axis. In our DFT code's perturbation theory with r²SCAN a polar vibration is too near zero in frequency to fix the permittivity, and that vibration is taken as real and very soft. Of three sites it is on the one that is lowest at a charge of +2, by 0.13 and 0.17 eV in PBEsol. Its other charges were started only there, and on another site its levels may differ. Of the six sites that Se has, only three were calculated.", "VASP then ran DD-RSH-CAM on three of the defect's structures and on the perfect cell, with the atoms held. Those are the states that were stable in r²SCAN or might become so, and the hybrid hasn't tested any other charge. The valence-band top is the perfect cell's highest level, moved by r²SCAN's step from its k-point to the true top, and the gap of 1.1 eV is DD-RSH-CAM's by our DFT code. These values leave out spin–orbit coupling, which narrows the ground state's gap by 0.25 eV. DD-RSH-CAM's share of exact exchange falls from 100% at short range to 7% at long range, which is the inverse of the crystal's electronic permittivity, and is half way between at 0.4 Å.", "As the Fermi level rises through the gap, the defect's charge goes from +2 to 0. (+2/0) lies 0.92 eV above the valence-band top and 0.17 eV below the conduction-band bottom. It takes more than one electron at once (negative U), and there the charge +1 lies 0.16 eV higher by a hydrogen-like estimate. No negative state was found to be stable in the gap.", "Counting from the valence-band top, the study from r²SCAN+rVV10's energies, in HSE06's gap of 1.2 eV, has (+2/0) at 0.82 eV. That puts (+2/0) 0.34 eV below HSE06's conduction-band bottom.", "At a charge of +2, its 2 nearest Sb (at first 2.74 Å away) move about 0.45 Å outwards, and its 2 nearest Bi (at first 3.32 Å away) move about 0.1 Å outwards. At a charge of 0, its 2 nearest Sb (at first 2.74 Å away) move about 0.1 Å inwards, and its 2 nearest Bi (at first 3.32 Å away) move about 0.1 Å outwards, and two Sb have formed a bond of 2.99 Å.", "No run was made at a negative charge, since the search stops where PBEsol shows no level of the defect's own for more electrons, so such a state isn't ruled out."]}, "run_times": {"this_property": ["Our DFT code, r²SCAN DFPT permittivity and Born charges with their ground state (20 atoms, 48 k-points, 144-point k-mesh for the density and further k-points of its own for the field's response): 4.0 min on 16 vCPUs (AMD EPYC).", "Our DFT code, RPA@r²SCAN dielectric matrix at one q-point with its ground state (20 atoms, 2 k-points, 2,440 empty bands, 100 eV screening cutoff): 2.2 min on 16 vCPUs (AMD EPYC).", "Our DFT code, DD-RSH-CAM single point (20 atoms, 36 k-points): 24 min on 32 vCPUs (AMD EPYC).", "Our DFT code, DD-RSH-CAM's screened stand-in single point with band energies (20 atoms, 36 k-points, bands at 6 k-points): 2.3 h on 32 vCPUs (AMD EPYC).", "Our DFT code, r²SCAN single point (20 atoms, 18 k-points): 15 s on 4 vCPUs (AMD EPYC 9R14).", "Our DFT code, r²SCAN single point (20 atoms, 81 k-points): 10 s on 16 vCPUs (AMD EPYC).", "Our DFT code, r²SCAN single point with band energies, 3 runs (20 atoms, 18 k-points): from 15 s (bands at 51 k-points) to 32 s (bands at 48 k-points) on 16 vCPUs (AMD EPYC), summing to 68 s.", "Our DFT code, r²SCAN single point with band energies, 2 runs (20 atoms): 30 s (36 k-points, bands at 4 k-points) and 40 s (18 k-points, bands at 15 k-points) on 4 vCPUs.", "Our DFT code, HSE06 single point with band energies (20 atoms, 36 k-points, bands at 6 k-points): 1.7 h on 32 vCPUs (AMD EPYC).", "Our DFT code, r²SCAN DFPT Γ-point phonons, permittivity and Born charges with their ground state (20 atoms, 48 k-points, 144-point k-mesh for the density and further k-points of its own for the field's response): 13 min on 16 vCPUs (AMD EPYC).", "Our DFT code, r²SCAN DFPT Γ-point phonons with their ground state (20 atoms, 144 k-points): 9.8 min on 16 vCPUs (AMD EPYC).", "pydefect, finite-size charge corrections, 17 runs: 2 to 3 s each on 4 vCPUs, summing to 47 s.", "Its runs, timed or not, include those on the perfect crystal, and the semilocal search for the defect's structures."]}}